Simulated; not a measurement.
{"formula": "C14H16N2S2", "space_group": "P2_1/c", "property": "electric field gradients and quadrupole couplings", "method": {"name": "r²SCAN+rVV10", "program": "dft", "known_error": "In our tests on 74 crystals, 83 quadrupole couplings of various elements lay typically 10% from the measured ones, and within 25% four times in five, though small ones can be far off."}, "notes": ["The gradients are for atoms at rest. Vzz is the tensor's principal value of largest size. A coupling is the size of eQVzz/h, for the isotope's tabulated quadrupole moment Q (Stone, IAEA, INDC(NDS)-0833, 2021). A site's number counts its element's sites in the structure's order.", "Our tests had no ²H, and no ¹⁴N in a molecule. Where water or a CH₃, NH₃ or NH₄ group turns, a measured coupling is an average, and can be far smaller.", "The remaining notes are on the crystal's structure and ground state.", "In a crystal of molecules, the gap in r²SCAN+rVV10 was typically 35 to 45% narrower than by G₀W₀ in our tests."], "values": {"sites": {"C1": {"Vzz_1e21_V_per_m2": 1.85, "asymmetry": 0.2}, "C2": {"Vzz_1e21_V_per_m2": 2.28, "asymmetry": 0.18}, "C3": {"Vzz_1e21_V_per_m2": 3.29, "asymmetry": 0.12}, "C4": {"Vzz_1e21_V_per_m2": -2.62, "asymmetry": 0.1}, "C5": {"Vzz_1e21_V_per_m2": 1.92, "asymmetry": 0.07}, "C6": {"Vzz_1e21_V_per_m2": 0.58, "asymmetry": 0.42}, "C7": {"Vzz_1e21_V_per_m2": -2.11, "asymmetry": 0.18}, "H1": {"Vzz_1e21_V_per_m2": 2.71, "asymmetry": 0.04, "isotope": "2H", "quadrupole_coupling_size_MHz": 0.187, "highest_NQR_line_MHz": 0.142}, "H2": {"Vzz_1e21_V_per_m2": 2.98, "asymmetry": 0.03, "isotope": "2H", "quadrupole_coupling_size_MHz": 0.206, "highest_NQR_line_MHz": 0.156}, "H3": {"Vzz_1e21_V_per_m2": 2.64, "asymmetry": 0.03, "isotope": "2H", "quadrupole_coupling_size_MHz": 0.183, "highest_NQR_line_MHz": 0.138}, "H4": {"Vzz_1e21_V_per_m2": 2.87, "asymmetry": 0.03, "isotope": "2H", "quadrupole_coupling_size_MHz": 0.199, "highest_NQR_line_MHz": 0.15}, "H5": {"Vzz_1e21_V_per_m2": 2.68, "asymmetry": 0.08, "isotope": "2H", "quadrupole_coupling_size_MHz": 0.185, "highest_NQR_line_MHz": 0.142}, "H6": {"Vzz_1e21_V_per_m2": 2.83, "asymmetry": 0.03, "isotope": "2H", "quadrupole_coupling_size_MHz": 0.195, "highest_NQR_line_MHz": 0.148}, "H7": {"Vzz_1e21_V_per_m2": 2.73, "asymmetry": 0.02, "isotope": "2H", "quadrupole_coupling_size_MHz": 0.189, "highest_NQR_line_MHz": 0.142}, "H8": {"Vzz_1e21_V_per_m2": 2.95, "asymmetry": 0.09, "isotope": "2H", "quadrupole_coupling_size_MHz": 0.204, "highest_NQR_line_MHz": 0.157}, "N": {"Vzz_1e21_V_per_m2": -8.82, "asymmetry": 0.1, "Vzz_axis": "at 55° to its shortest bond (to C)", "isotope": "14N", "quadrupole_coupling_size_MHz": 4.36, "highest_NQR_line_MHz": 3.38}, "S": {"Vzz_1e21_V_per_m2": 15.9, "asymmetry": 0.41, "isotope": "33S", "quadrupole_coupling_size_MHz": 26.7, "highest_NQR_line_MHz": 13.7}}}, "structure": {"cell": {"a": 7.312, "b": 11.081, "c": 8.462, "beta": 111.55}, "sites": [["C", "4e", 0.0606, 0.0428, 0.0698], ["C", "4e", 0.177, 0.6456, 0.0331], ["C", "4e", 0.202, 0.0422, 0.3709], ["C", "4e", 0.2409, 0.6956, 0.1912], ["C", "4e", 0.2481, 0.5262, 0.0297], ["C", "4e", 0.2692, 0.1711, 0.3851], ["C", "4e", 0.3645, 0.0125, 0.6899], ["H", "4e", 0.025, 0.6252, 0.4372], ["H", "4e", 0.0787, 0.6893, 0.9198], ["H", "4e", 0.1925, 0.0694, 0.0453], ["H", "4e", 0.2042, 0.2202, 0.2662], ["H", "4e", 0.207, 0.7156, 0.7272], ["H", "4e", 0.2331, 0.2186, 0.4829], ["H", "4e", 0.4294, 0.1738, 0.4226], ["H", "4e", 0.441, 0.0973, 0.7275], ["N", "4e", 0.1121, 0.5157, 0.733], ["S", "4e", 0.3875, 0.5964, 0.3393]], "relaxed_in": "r²SCAN+rVV10", "starting_structure": "a measured one from the Crystallography Open Database"}, "ground_state": {"method": "r²SCAN+rVV10", "program": "dft", "energy_above_hull_meV_per_atom": 200, "magnetic_order": "none"}, "notes_on_the_results": {"notes": ["Among the atoms of N, Vzz lies along 2 different directions.", "By Löwdin's projections, N's p orbital along the axis of Vzz holds 1.60 electrons, and the two across it 1.16 each on average. These counts move charge from anions to cations, so they compare only between sites with like neighbours, and to about 0.03 electron. In our tests such counts followed large changes of a gradient, but not always those of about 10%."]}, "run_times": {"this_property": ["r²SCAN+rVV10 single point with electric field gradients (68 atoms, 72 k-points): 25 s on 16 vCPUs (Intel Xeon).", "r²SCAN+rVV10 single point (68 atoms, 72 k-points): 19 s on 16 vCPUs (AMD EPYC).", "Together these used 12 vCPU-minutes."]}}